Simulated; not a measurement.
{"formula": "Pb(O2)Br2", "space_group": "C2/m", "property": "band gap", "method": {"name": "HSE06, without phonons or spin–orbit coupling, but for the values that name the coupling", "program": "dft", "known_error": "We have no test on such magnets, and in our tests on 44 magnetic insulators of 3d metals HSE06 missed the measured gap by 0.7 eV on average."}, "notes": ["Whether the gap is direct is judged in the zone of the magnetic cell, which is twice as large as the crystal's primitive cell and folds its bands.", "That is with the moments along c, and is only an estimate, since a magnet's band edges may be other states in the two methods.", "The remaining notes are on the crystal's structure and ground state.", "r²SCAN+rVV10 can choose the wrong magnetic order, or give one to a crystal that really has none."], "values": {"band_gap_eV": 3.57, "gap_type": "indirect", "least_direct_gap_eV": 3.93, "band_gap_with_spin_orbit_eV": 3.23, "sizes_of_the_largest_moments_within_atomic_spheres_μB": {"O": 0.57}}, "structure": {"cell": {"a": 7.546, "b": 4.414, "c": 8.784, "beta": 98.39}, "sites": [["Pb", "2a", 0, 0, 0], ["Br", "4i", 0.3677, 0, 0.1934], ["O", "4i", 0.075, 0, 0.4838]], "relaxed_in": "r²SCAN+rVV10", "starting_structure": "a calculated one from the Alexandria database"}, "ground_state": {"method": "r²SCAN+rVV10", "program": "dft", "energy_above_hull_meV_per_atom": 37, "band_gap_eV": 2.88, "band_gap_with_spin_orbit_eV": 2.54, "magnetic_order": "antiferromagnetic"}, "notes_on_the_results": {"notes": ["The gap with spin–orbit coupling is HSE06's, less the 0.34 eV that the coupling takes from the gap in r²SCAN+rVV10 on this structure."]}, "run_times": {"this_property": ["HSE06 single point with band energies (10 atoms, 30 k-points, bands at 8 k-points, spin-polarised): 25 s on 16 vCPUs (Intel Xeon)."]}}